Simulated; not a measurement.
{"formula": "BaLa2O4", "space_group": "Fd-3m", "property": "point defect", "of": {"defect": "La on Ba's site"}, "method": {"name": "HSE06 supercell at one k-point, with the atoms held where r²SCAN left them after a search in PBEsol, and corrected for its size", "program": "VASP 6.6.1, with our DFT code for the band gap and the permittivities, and pydefect 0.10.1 for the correction"}, "notes": ["Charges from +1 to −1 were calculated, in a supercell of 56 atoms whose images lie 10.5 Å apart. There, at one mean-value k-point, away from Γ, VASP relaxed nine defect structures with PBEsol, and then, with r²SCAN, the best at each charge that the defect held. A relaxation stops, often at its first step in the second functional, once it is predicted to gain under 4 meV more in the first or 8 meV in the second, and that gain is counted. One that runs out of steps may have up to 50 meV left. The size correction (after Kumagai and Oba) uses a static permittivity of 18.3.", "Only the nearest neighbours are listed, so longer bonds may be left out.", "The remaining notes are on the crystal's structure and ground state.", "The gap in r²SCAN is typically 20 to 30% too narrow, by our tests."], "caution": "Some of these results are doubtful; see the notes after them.", "structure": {"origin_choice": 2, "cell": {"a": 10.492}, "sites": [["Ba", "8a", 0.125, 0.125, 0.125], ["La", "16d", 0.5, 0.5, 0.5], ["O", "32e", 0.2679, 0.2679, 0.2679]], "relaxed_in": "r²SCAN", "starting_structure": "a calculated one from the Materials Project"}, "values": {"host_band_gap_eV": 4.84, "stable_charges": null, "transition_levels": [{"charges": "+1/0", "above_valence_band_eV": null, "below_conduction_band_eV": null}]}, "ground_state": {"method": "r²SCAN", "program": "our DFT code", "energy_above_hull_meV_per_atom": 22, "magnetic_order": "none"}, "notes_on_the_results": {"notes": ["VASP then ran HSE06 on three of the defect's structures and on the perfect cell, with the atoms held. Those are the states that were stable in r²SCAN or might become so, with any other spin that lay lowest in PBEsol but that neither of the two could hold, and the hybrid hasn't tested any other charge. The valence-band top is the perfect cell's highest level, moved by r²SCAN's step from its k-point to the true top, and the gap of 4.8 eV is HSE06's by our DFT code.", "The study in r²SCAN has these doubts. At a charge of 0 the electron settles on La, whose empty 4f levels r²SCAN puts too low, so that charge's energy and levels aren't settled. The hybrid ran only on its structures, so a level beside a charge of 0 isn't settled here either.", "As the Fermi level rises through the gap, the defect's charge seems to go from +1 to 0. (+1/0) isn't settled: at a charge of 0, the study in r²SCAN, with self-interaction taken out, traps its electron, and the hybrid binds it less than that study does, and by under 0.6 eV if at all, on a structure from that study. It isn't known whether the defect can turn negative.", "Counting from the valence-band top, the study from r²SCAN's energies, in the same gap, has (+1/0) at 4.28 eV. That study's energy at a charge of 0 isn't plain r²SCAN's, whose self-interaction tends to spread a carrier. The trapped electron's energy is taken from its orbital, as calculated in the same structure without that carrier. Not all of that study's levels are settled.", "At a charge of +1, it has 4 O at 2.34 Å, where Ba had 4 O at 2.60 Å.", "With self-interaction taken out, the study in r²SCAN traps an electron 0.56 eV from the conduction-band bottom, at a charge of 0. Methods can differ by half an eV or more on such a carrier, even on one structure.", "Where La has a partly filled d or f shell, its levels are less sure, since its structures and spins come from semilocal functionals, and a hybrid too can misplace such a shell. Much of the conduction-band bottom lies on La, whose 4f levels r²SCAN misplaces, so the defect's levels are less sure than usual. At a charge of −1 the extra electrons spread widely from each of the search's usual starting structures that settled in PBEsol, whose conduction band lies too low. So three distorted starting structures were relaxed again at a k-point where that band lies 0.69 eV higher. None gave a settled structure with those electrons localised in the gap. A DX centre isn't ruled out.", "These further numbers aren't settled. A state at a charge of 0 isn't counted, since a carrier is bound less than in r²SCAN with its self-interaction taken out. If it is counted, then by HSE06's own states, at +1 and 0, (+1/0) lies 0.06 eV inside the conduction band.", "No starting structure put a second electron into the first one's distortion, so a state with two may lie lower than any here, which would deepen its level or add one.", "HSE06 often makes so wide a gap too narrow, by a few tenths of an eV or, in the widest, by over 2 eV, so levels may lie further from one edge or both than is given, and one just inside the true gap may be missed.", "The remaining notes are on the crystal's structure and ground state.", "The crystal lies 22 meV per atom above another structure of this formula, one from the Materials Project in space group Pnma."], "on_the_method": {"known_error": "This sort of defect wasn't checked systematically, but donors' levels deeper than 0.1 eV were 0.3 eV from measured ones on average, and anion vacancies' 0.5 eV."}}, "run_times": {"this_property": ["Our DFT code, r²SCAN single point (14 atoms, 3×3×3 k-mesh): 4 s on 4 vCPUs (Intel Xeon 6975P-C).", "Our DFT code, HSE06 single point with band energies (14 atoms, 16 k-points, bands at 1 k-point): 26 s on 16 vCPUs (AMD EPYC).", "Our DFT code, r²SCAN single point with band energies (14 atoms, 4×4×4 k-mesh, bands at 4 k-points): 9 s on 4 vCPUs (AMD EPYC).", "Our DFT code, r²SCAN DFPT Γ-point phonons, permittivity and Born charges with their ground state (14 atoms, 3×3×3 k-mesh, further k-points of its own for the field's response): 16 s on 16 vCPUs (AMD EPYC).", "pydefect, finite-size charge corrections, 15 runs: 2 to 4 s each on 4 vCPUs, summing to 38 s.", "Its runs, timed or not, include those on the perfect crystal, and the semilocal search for the defect's structures."]}}